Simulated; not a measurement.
{"formula": "Lu2O2S", "space_group": "P-3m1", "property": "Seebeck coefficient against doping and temperature", "of": {"carriers": "electrons"}, "method": {"name": "Boltzmann equation at a constant relaxation time, on HSE06's bands with spin–orbit coupling, as our own script fitted them to its levels and r²SCAN's", "program": "The DFT code and BoltzTraP2 26.3.1", "known_error": "In our only tests with gaps over 1 eV in r²SCAN, on three oxides and TiCoSb, whose gaps reach 2.2 eV, it fell short of all 14 measured coefficients, typically by a third."}, "notes": ["BoltzTraP2 interpolated the bands from 135 k-points that symmetry leaves distinct, and misses further points near the edges by about 1 meV.", "Each mass is that of one parabolic band with as many electrons and the same conductivity or Seebeck coefficient.", "The values without an axis are for grains of all orientations side by side.", "While one sign of carrier conducts, the coefficient depends on how the relaxation time changes with energy, and not on its length. The second set of values has scattering in proportion to the density of states, which in doped crystals missed measurements by more, nearly always falling short, and sometimes had the wrong sign.", "Doping only moves the Fermi level in the static crystal's bands, which is crude at 10²¹ per cm³. Phonon drag and polarons are left out, and whether the crystal can be so doped or so heated isn't calculated.", "The remaining notes are on the crystal's structure and ground state.", "The gap in r²SCAN is typically 20 to 30% too narrow, by our tests."], "caution": "Some of these results are doubtful; see the notes after them.", "structure": {"cell": {"a": 3.699, "c": 6.479}, "sites": [["Lu", "2d", "1/3", "2/3", 0.283], ["O", "2d", "1/3", "2/3", 0.6294], ["S", "1a", 0, 0, 0]], "relaxed_in": "r²SCAN", "starting_structure": "a calculated one from the Materials Project"}, "values": {"net_doping_per_cm3": [1e+18, 1e+19, 1e+20, 1e+21], "seebeck_coefficient_microvolt_per_K": {"300 K": [-420, -235, -118, -38], "600 K": [-565, -371, -201, -79], "900 K": [-645, -448, -262, -115]}, "seebeck_coefficient_with_scattering_by_density_of_states_microvolt_per_K": {"300 K": [-340, -153, -31, -12], "600 K": [-449, -255, -98, -24], "900 K": [-527, -331, -154, -42]}, "seebeck_coefficient_by_axis_microvolt_per_K": {"a": {"300 K": [-421, -236, -118, -37], "600 K": [-565, -371, -200, -75], "900 K": [-643, -446, -259, -109]}, "c": {"300 K": [-418, -233, -117, -41], "600 K": [-565, -371, -202, -87], "900 K": [-650, -454, -269, -129]}}, "conductivity_over_relaxation_time_1e18_per_ohm_m_s": {"300 K": [0.057, 0.56, 5.1, 40], "600 K": [0.05, 0.5, 4.7, 38], "900 K": [0.045, 0.45, 4.3, 36]}, "conductivity_over_relaxation_time_by_axis_1e18_per_ohm_m_s": {"a": {"300 K": [0.06, 0.59, 5.3, 42], "600 K": [0.053, 0.53, 5.0, 40], "900 K": [0.047, 0.47, 4.5, 37]}, "c": {"300 K": [0.052, 0.51, 4.5, 36], "600 K": [0.045, 0.45, 4.2, 36], "900 K": [0.041, 0.41, 3.9, 35]}}, "fermi_level_above_the_conduction_band_bottom_eV": {"300 K": [-0.06, 0.01, 0.12, 0.34], "600 K": [-0.19, -0.06, 0.08, 0.33], "900 K": [-0.35, -0.17, 0.02, 0.3]}, "conductivity_mass_in_electron_masses": {"300 K": [0.49, 0.5, 0.56, 0.71], "600 K": [0.56, 0.56, 0.6, 0.73], "900 K": [0.62, 0.63, 0.65, 0.77]}, "seebeck_mass_in_electron_masses": {"300 K": [0.56, 0.6, 0.95, 1.3], "600 K": [0.87, 0.89, 1.0, 1.4], "900 K": [1.1, 1.1, 1.2, 1.4]}, "highest_power_factor_over_relaxation_time_1e10_W_per_m_K2_s": {"300 K": 7.9, "600 K": 25, "900 K": 48}, "doping_at_that_power_factor_per_cm3": {"300 K": 2e+20, "600 K": 5e+20, "900 K": 1e+21}, "seebeck_coefficient_at_that_power_factor_microvolt_per_K": {"300 K": -88, "600 K": -110, "900 K": -115}, "with_a_coefficient_of_at_least_100_microvolt_per_K": {"highest_power_factor_over_relaxation_time_1e10_W_per_m_K2_s": {"300 K": 7.7}, "doping_at_that_power_factor_per_cm3": {"300 K": 2e+20}, "seebeck_coefficient_at_that_power_factor_microvolt_per_K": {"300 K": -102}}, "gap_of_these_bands_eV": 4.11}, "ground_state": {"method": "r²SCAN", "program": "dft", "energy_above_hull_meV_per_atom": 0, "magnetic_order": "none"}, "notes_on_the_results": {"notes": ["The bands are r²SCAN's, corrected by a fit to HSE06's own levels at 57 k-points. Near the edges the fit misses a point that is left out of it by about 2 meV, on average.", "The bands have a gap of 4.11 eV, against a gap of 3.42 eV in r²SCAN with spin–orbit coupling.", "Within 0.3 eV of their bottom, the conduction bands have minima at Γ (one valley) and at K (2 valleys, 0.10 eV higher). Valleys with a barrier of under 15 meV between them count as one.", "The highest power factor is sought among the dopings of 10¹⁷ to 10²¹ per cm³ that give the coefficient the carriers' own sign, and leave the Fermi level within 0.5 eV of the gap. At 900 K it is still rising at one of those limits. At 300 K its coefficient is under 100 μV/K in size, so the carriers' own conduction of heat would leave a poor thermoelectric."]}, "run_times": {"this_property": ["r²SCAN+SOC single point with band energies, 5 runs (5 atoms, 144 k-points): from 8 s (bands at 12 k-points) to 13 s (bands at 69 k-points) on 4 vCPUs (AMD EPYC), summing to 49 s.", "r²SCAN+SOC single point with band energies (5 atoms, 144 k-points, bands at 96 k-points): 7 s on 16 vCPUs (AMD EPYC).", "Gaussian-process model of a hybrid's correction to the bands, 3 runs: 1 to 2 s each on 4 vCPUs (AMD EPYC), summing to 4 s.", "HSE06+SOC single point with band energies, 2 runs (5 atoms, 75 k-points, light settings): 37 s (bands at 20 k-points) and 45 s (bands at 25 k-points) on 16 vCPUs (AMD EPYC).", "BoltzTraP2, band interpolation and Boltzmann transport (5 atoms, 4 bands, 135 irreducible k-points): 4 s on 4 vCPUs (AMD EPYC).", "BoltzTraP2, band interpolation and search for valleys (5 atoms, 4 bands, 135 irreducible k-points): 3 s on 4 vCPUs (AMD EPYC).", "Together these used 28 vCPU-minutes."]}}